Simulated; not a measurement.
{"formula": "La2IrAl3", "space_group": "P6_3/mmc", "property": "relaxed structure and formation energy", "method": {"name": "r²SCAN", "program": "dft", "known_error": "On alloys and other crystals with few anions or none in our tests, it missed measured formation enthalpies by 0.05 eV per atom and volumes by 1.5% on average. Its competing phases and elements may have used any of our builds. Put on one zero, their energies agreed within 0.13 meV per atom in nine of ten, but about one magnetic run in fifty ended in another state."}, "notes": ["A learned potential took the relaxation's first steps, and DFT finished it. No distortion of lower symmetry was looked for, except any that an order of spins or orbitals brings, so the crystal may be unstable against one.", "The values with spin–orbit coupling rest on a further run, with no atom moved and the spins started along c. All the others leave it out.", "The hull is built from a list of measured and predicted phases of these elements, in the same method. Most of those were relaxed by a learned potential and then loosely by DFT, which in a few left the potential's cell as it was.", "In our tests the cohesive energies of 22 transition metals missed by 0.4 eV per atom on average, and a compound carries its elements' errors in proportion.", "The states at the Fermi level are averaged over about 0.1 eV.", "The formation energy is relative to double hcp La, fcc Ir and fcc Al.", "Our list of phases has no other structure of this formula, so none was compared."], "caution": "Some of these results are doubtful; see the notes after them.", "structure": {"cell": {"a": 5.814, "c": 8.687}, "sites": [["La", "4f", "1/3", "2/3", 0.0442], ["Ir", "2a", 0, 0, 0], ["Al", "6h", 0.8461, 0.6922, 0.25]], "relaxed_in": "r²SCAN", "before_relaxation": {"source": "a calculated one from the Alexandria database", "space_group": "P6_3/mmc", "cell": {"a": 5.813, "c": 8.719}, "sites": [["La", "4f", "1/3", "2/3", 0.0448], ["Ir", "2a", 0, 0, 0], ["Al", "6h", 0.8446, 0.6892, 0.25]]}}, "values": {"formation_energy_eV_per_atom": -0.717, "energy_above_hull_meV_per_atom": 20, "cohesive_energy_eV_per_atom": 5.01, "band_gap_eV": 0.0, "states_at_fermi_level_per_eV_per_atom": 0.58, "unenhanced_sommerfeld_coefficient_mJ_per_K2_per_mol_of_atoms": 1.36, "density_g_per_cm3": 7.19, "volume_Å3_per_atom": 21.19, "magnetic_order": "ferromagnetic", "kind_of_order_is_decided_in_this_method": false, "net_moment_μB_per_formula_unit": 0.26, "formation_energy_with_spin_orbit_eV_per_atom": -0.717, "band_gap_with_spin_orbit_eV": 0.0, "states_at_fermi_level_with_spin_orbit_per_eV_per_atom": 0.52, "dimensions_of_bonding": 3, "is_polar": false, "nearest_neighbours_Å": {"Ir–Al": 2.67, "La–Al": 3.13}, "neighbours": {"La": "9 Al (3 at 3.13 and 6 at 3.42 Å), 3 Ir at 3.38 Å and 4 La (3 at 3.44 and 1 at 3.57 Å)", "Ir": "6 Al at 2.67 Å and 6 La at 3.38 Å [icosahedron]", "Al": "2 Ir at 2.67 Å, 4 Al (2 at 2.68 and 2 at 3.13 Å) and 6 La (2 at 3.13 and 4 at 3.42 Å) [icosahedron]"}, "lowest_mixture_of_other_formulas": [{"formula": "LaIrAl2", "space_group": "Cmcm", "share_of_atoms": 0.667, "formation_energy_eV_per_atom": -0.871, "structure_is_by_analogy": true}, {"formula": "LaAl", "space_group": "Cmcm", "share_of_atoms": 0.333, "formation_energy_eV_per_atom": -0.466, "structure_is_from": "the Materials Project"}], "energy_above_that_mixture_meV_per_atom": 20}, "notes_on_the_results": {"notes": ["The relaxed crystal is itself among the listed phases, one from Alexandria.", "The magnetic order is undecided, since the lowest states are too close to rank with confidence. DFT often gives a metal weak moments that the real one lacks, so this one's may not be real."]}, "run_times": {"relaxation_and_ground_state": ["The learned potential PET-MAD, first guess at the structure, which DFT may not use (12 atoms): 10 s on 4 vCPUs (AMD EPYC).", "r²SCAN single point, 8 runs (12 atoms): from 11 s (144 k-points, light settings) to 39 s (144 k-points, spin-polarised, light settings) on 4 vCPUs (AMD EPYC), summing to 3.0 min.", "r²SCAN single point, 3 runs (spin-polarised): from 16 s (12 atoms, 486 k-points) to 53 s (24 atoms, 72 k-points, light settings) on 16 vCPUs (AMD EPYC), summing to 90 s.", "r²SCAN relaxation, 2 runs (12 atoms, 245 k-points, spin-polarised, 6 steps): 20 to 21 s each on 16 vCPUs (AMD EPYC).", "r²SCAN single point with band energies (12 atoms, 486 k-points, bands at 95 k-points, spin-polarised): 20 s on 16 vCPUs (AMD EPYC).", "r²SCAN single point with density of states (12 atoms, 100 k-points, 800-point k-mesh for the density of states, spin-polarised): 13 s on 16 vCPUs (AMD EPYC).", "r²SCAN+SOC single point with density of states (12 atoms, 100 k-points, 800-point k-mesh for the density of states): 34 s on 16 vCPUs (AMD EPYC).", "Together these used 65 vCPU-minutes."]}}